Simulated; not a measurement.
{"formula": "KSrPuCl6", "space_group": "P-31c", "property": "refractive index and optical absorption", "method": {"name": "r²SCAN+rVV10 by independent particles, moved to HSE06's gap, without excitons, local fields, phonons or spin–orbit coupling", "program": "dft", "known_error": "We have no test on magnets, and in our tests on 54 other crystals with direct gaps over 1.2 eV, it missed the refractive index measured below the gap by 3% on average."}, "notes": ["Spin–orbit coupling, which is left out, splits a partly filled f shell, and may change the gap and this spectrum markedly.", "The onsets share the error of HSE06's gap. We have no test on such magnets, and in our tests on four magnetic dioxides of actinides HSE06 missed the measured gap by 0.3 eV on average.", "The remaining notes are on the crystal's structure and ground state.", "A partly filled 5f shell has several states in r²SCAN, and a calculation can end in one that is up to 0.1 eV per atom above the lowest, with another gap and another ranking of the magnetic orders.", "r²SCAN puts the filled 5f levels of plutonium too high and the empty ones too low, so the real gap may be much wider than r²SCAN's, as it was by 1.5 to 2 eV in our tests of three dioxides.", "With spin–orbit coupling a gap in r²SCAN+rVV10 is usually too narrow, so it needn't be nearer the real one than the gap without.", "r²SCAN+rVV10 can choose the wrong magnetic order, or give one to a crystal that really has none."], "caution": "Some of these results are doubtful; see the notes after them.", "values": {"refractive_index_at_long_wavelengths": 1.59, "electronic_permittivity": 2.54, "refractive_index_at_589_nm": 1.61, "refractive_index_at_589_nm_by_polarisation": {"across c": 1.62, "along c": 1.59}, "birefringence_at_long_wavelengths": 0.031, "birefringence_at_589_nm": 0.033, "abbe_number": 55, "onset_of_direct_absorption_at_1_per_μm_eV": 6.01, "onset_above_band_gap_eV": 2.31, "onset_of_direct_absorption_at_10_per_μm_eV": 6.27, "direct_absorption_at_589_nm_per_μm": 0, "efficiency_of_an_ideal_solar_cell_0.5_μm_thick_by_direct_absorption_percent": 0.0}, "structure": {"cell": {"a": 7.4, "c": 12.376}, "sites": [["K", "2b", 0, 0, 0], ["Sr", "2c", "1/3", "2/3", 0.25], ["Pu", "2d", "2/3", "1/3", 0.25], ["Cl", "12i", 0.0161, 0.3681, 0.6292]], "relaxed_in": "r²SCAN+rVV10", "starting_structure": "a calculated one from the Alexandria database"}, "ground_state": {"method": "r²SCAN+rVV10", "program": "dft", "energy_above_hull_meV_per_atom": 75, "magnetic_order": "ferromagnetic", "kind_of_order_is_decided_in_this_method": false}, "notes_on_the_results": {"notes": ["Every transition is moved up by 2.57 eV, which makes the least direct gap 3.71 eV, as in HSE06. That is also its band gap, to within 0.02 eV.", "The transition across r²SCAN+rVV10's least direct gap, at M, is forbidden or nearly so: its Kane energy 2|p|²/m is under 0.01 eV. No transition at that point up to 3.0 eV higher has a mean Kane energy of 1 eV.", "Direct absorption that is under 1 per μm, but can still matter in a thick piece, begins at the least direct gap of 3.71 eV.", "The polarisations' onsets lie close together: their spread, from where one reaches 1 per μm to where all do, is 0.02 eV.", "Up to 11 eV, the mean ε₂, smoothed by 0.1 eV, has 5 peaks, of which the lowest in energy and the most prominent are 1.0 at 6.5 eV, 0.88 at 8.3 eV, 2.7 at 9.4 eV and 2.8 at 9.9 eV.", "The shift exceeds the gap that it corrects, so the strength of the absorption near the edge is uncertain. Where that absorption is strong, the index is uncertain too, even at long wavelengths. In a magnet one shift for all transitions is crude, and those within an ion's own shell, which colour many such crystals, are missing. Its magnetic order, with its orbitals, has less symmetry than the given structure, and so adds to any difference between polarisations. Domains, or warmth, would average that part out. With Pu, spin–orbit coupling could lower the edge by anything from almost nothing to about 1.2 eV, and no value from this spectrum is corrected for that. If p, d or f levels of Pu form a band edge, spin–orbit coupling mixes them, which can brighten a weak or forbidden transition, though not one that parity forbids. r²SCAN+rVV10 misplaces the f levels of Pu, so the transitions from or to them are unreliable.", "The remaining notes are on the crystal's structure and ground state.", "The ground state's moments on plutonium are the spins alone, without the orbital moments that spin–orbit coupling brings. The real moments on plutonium, and their order, may be quite different, or they may vanish.", "The magnetic order is undecided, since the lowest states are too close to rank with confidence. The spins lie 7.4 Å or more apart and hardly couple, so they would be paramagnetic at all but the lowest temperatures.", "A distortion to a lower symmetry strains the crystal by up to 0.5% and shifts atoms by up to 0.02 Å, which is averaged out in the structure that is given."]}, "run_times": {"this_property": ["HSE06 single point with band energies, 2 runs (18 atoms, 18 k-points, bands at 4 k-points, spin-polarised): 6.0 to 6.5 min each on 32 vCPUs (Intel Xeon).", "PBEsol+U single point, 2 runs (18 atoms, 4 k-points, spin-polarised): 19 to 36 s each on 4 vCPUs (Intel Xeon).", "PBEsol+U search for the lowest filling of the orbitals (18 atoms, 4 k-points, spin-polarised, light settings): 1.8 min on 4 vCPUs (Intel Xeon).", "r²SCAN+rVV10 single point with independent-particle optics, 2 runs (18 atoms, 60 k-points, spin-polarised): 3.4 min (1 k-point for the optics, 64 empty bands) and 26 min (135 empty bands, k·p interpolation between the k-points) on 16 vCPUs (Intel Xeon).", "Together these used 15 vCPU-hours."]}}